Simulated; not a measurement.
{"formula": "Ni4CuAl5", "space_group": "P4/mmm", "property": "orbital make-up of the electronic states", "method": {"name": "r²SCAN, with Löwdin's projections of the states", "program": "our DFT code", "known_error": "In our tests on 61 crystals, our DFT code and VASP agreed within 0.05 eV on a centre and 1 point on a share nine times in ten, but another choice of orbitals often changes a share by 10 to 60% of itself, and typically moves a centre by 0.1 eV, or by 0.3 for an early metal's d and 0.7 for a metal's p."}, "notes": ["Our DFT code projects the states on free atoms' orbitals, made orthogonal by Löwdin's method, and our own script averages over energy, so counts and shares are approximate.", "A shell's centre is the mean energy of the middle 80% of its filled states, over all its element's atoms, and its marks are the means around their 10% and 90% points. Its count includes its share of the bonds, so a formally empty shell has one too.", "Energies are from the Fermi level, and states are counted down to −12 eV, or −17 for Al 3p. A shell may have gaps between its marks, so its centre is a mean and needn't be a level. Weight in a distant band can pull a mark far out, and the centre too.", "Densities of states are of both spins, and are converged to about 5%, except beside narrow peaks and in dips. Those at the Fermi level are averaged over about 0.1 eV, so beside a steep edge they take in its tail.", "The rest of the states lies in shells that aren't named, such as most elements' outer s, or in no orbital, as between the atoms. Most metals' empty p shells aren't projected on, so their neighbours' counts and shares take in part of that weight."], "values": {"filled_shells": {"Ni 3d": {"electrons_per_atom": 9.0, "centre_eV": -2.43, "lower_mark_eV": -4.1, "upper_mark_eV": -1.1}, "Cu 3d": {"electrons_per_atom": 9.7, "centre_eV": -4.24, "lower_mark_eV": -5.4, "upper_mark_eV": -3.1}, "Al 3p": {"electrons_per_atom": 2.4, "centre_eV": -4.61, "lower_mark_eV": -8.6, "upper_mark_eV": -1.2}}, "states_at_the_fermi_level_per_eV_per_atom": 0.34, "mean_states_per_eV_per_atom_in_ranges_from_the_fermi_level": {"−1.5 to 0 eV": 0.47, "−0.3 to 0 eV": 0.41, "0 to 0.3 eV": 0.29, "0 to 1.5 eV": 0.22}, "shares_at_the_fermi_level_percent": {"Ni 3d": 50, "Al 3p": 34, "Cu 3d": 2, "the rest": 14}, "states_at_the_fermi_level_per_eV_per_atom_of_its_element": {"Ni 3d": 0.43, "Cu 3d": 0.06, "Al 3p": 0.23}}, "structure": {"cell": {"a": 2.877, "c": 14.444}, "sites": [["Ni", "2g", 0, 0, 0.2034], ["Ni", "2g", 0, 0, 0.4012], ["Cu", "1a", 0, 0, 0], ["Al", "1d", 0.5, 0.5, 0.5], ["Al", "2h", 0.5, 0.5, 0.1074], ["Al", "2h", 0.5, 0.5, 0.3033]], "relaxed_in": "r²SCAN", "starting_structure": "a calculated one from the Alexandria database"}, "ground_state": {"method": "r²SCAN", "program": "our DFT code", "energy_above_hull_meV_per_atom": 9, "magnetic_order": "none"}, "notes_on_the_results": {"notes": ["Within 1.5 eV of the Fermi level the density of states, per eV and atom and averaged over about 0.1 eV, is highest (0.66) at −0.65 eV. Within 1.5 eV of the Fermi level it is lowest (0.17) at +1.25 eV."]}, "run_times": {"this_property": ["Our DFT code, r²SCAN single point with density of states (10 atoms, 432 k-points, 2,645-point k-mesh for the density of states): 14 s on 16 vCPUs (AMD EPYC)."]}}